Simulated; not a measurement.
{"formula": "Y2PdAuAl4", "space_group": "Amm2", "property": "relaxed structure and formation energy", "method": {"name": "r²SCAN", "program": "our DFT code", "known_error": "On alloys and other crystals with few anions or none in our tests, it missed measured formation enthalpies by 0.05 eV per atom and volumes by 1.5% on average. Its competing phases and elements may have used any of our builds. Put on one zero, their energies agreed within 0.13 meV per atom in nine of ten, but about one magnetic run in fifty ended in another state."}, "notes": ["A learned potential took the relaxation's first steps, and DFT finished it. No distortion of lower symmetry was looked for, except any that an order of spins or orbitals brings, so the crystal may be unstable against one.", "The values with spin–orbit coupling rest on a further run, with no atom moved. All the others leave it out. In our tests on six compounds, our DFT code and VASP differed by 0.01 eV per atom on average in the coupling's effect on the formation energy.", "The hull is built from a list of measured and predicted phases of these elements, in the same method. Most of those were relaxed by a learned potential and then loosely by DFT, which in a few left the potential's cell as it was.", "In our tests the cohesive energies of 22 transition metals missed by 0.4 eV per atom on average, and a compound carries its elements' errors in proportion.", "The states at the Fermi level are averaged over about 0.1 eV.", "A label such as Y1 counts that element's sites, in the structure's order.", "The formation energy is relative to hcp Y (ferromagnetic in r²SCAN, unlike the real metal; the moments lower that metal by about 40 meV per Y atom), fcc Pd (ferromagnetic in r²SCAN, unlike the real metal; the moments lower that metal by about 10 meV per Pd atom), fcc Au and fcc Al.", "Our list of phases has no other structure of this formula, so none was compared."], "structure": {"cell": {"a": 6.833, "b": 4.359, "c": 10.27}, "sites": [["Y", "2a", 0, 0, 0], ["Y", "2b", 0.5, 0, 0.1509], ["Pd", "2a", 0, 0, 0.2822], ["Au", "2b", 0.5, 0, 0.8657], ["Al", "4c", 0.1934, 0, 0.7107], ["Al", "4c", 0.2993, 0, 0.4364]], "relaxed_in": "r²SCAN", "before_relaxation": {"source": "a calculated one from the Open Quantum Materials Database", "space_group": "Amm2", "cell": {"a": 6.845, "b": 4.388, "c": 10.289}, "sites": [["Y", "2a", 0, 0, 0], ["Y", "2b", 0.5, 0, 0.1515], ["Pd", "2a", 0, 0, 0.2834], ["Au", "2b", 0.5, 0, 0.8654], ["Al", "4c", 0.1935, 0, 0.709], ["Al", "4c", 0.2985, 0, 0.4392]]}}, "values": {"formation_energy_eV_per_atom": -0.795, "energy_above_hull_meV_per_atom": 10, "cohesive_energy_eV_per_atom": 4.56, "band_gap_eV": 0.0, "states_at_fermi_level_per_eV_per_atom": 0.25, "unenhanced_sommerfeld_coefficient_mJ_per_K2_per_mol_of_atoms": 0.59, "density_g_per_cm3": 6.4, "volume_Å3_per_atom": 19.12, "magnetic_order": "none", "formation_energy_with_spin_orbit_eV_per_atom": -0.808, "band_gap_with_spin_orbit_eV": 0.0, "states_at_fermi_level_with_spin_orbit_per_eV_per_atom": 0.25, "dimensions_of_bonding": 3, "is_polar": true, "nearest_neighbours_Å": {"Pd–Al": 2.59, "Au–Al": 2.63, "Y–Pd": 2.9, "Y–Au": 2.93}, "neighbours": {"Y1": "3 Pd (1 at 2.90 and 2 at 3.12 Å), 10 Al (4 at 3.06, 2 at 3.25 and 4 at 3.34 Å), 2 Au at 3.68 Å and 2 Y at 3.75 Å", "Y2": "3 Au (1 at 2.93 and 2 at 3.10 Å), 10 Al (4 at 3.09, 2 at 3.24 and 4 at 3.39 Å), 2 Pd at 3.67 Å and 2 Y at 3.75 Å", "Pd": "6 Al (2 at 2.59 and 4 at 2.65 Å) and 3 Y (1 at 2.90 and 2 at 3.12 Å)", "Au": "6 Al (2 at 2.63 and 4 at 2.68 Å) and 3 Y (1 at 2.93 and 2 at 3.10 Å)", "Al1": "1 Au at 2.63 Å, 2 Al at 2.64 and 2.91 Å, 2 Pd at 2.65 Å and 5 Y (2 at 3.09, 1 at 3.25 and 2 at 3.34 Å) [2 more Al at 3.26 Å]", "Al2": "1 Pd at 2.59 Å, 2 Au at 2.68 Å, 2 Al at 2.74 and 2.91 Å and 5 Y (2 at 3.06, 1 at 3.24 and 2 at 3.39 Å) [2 more Al at 3.26 Å]"}, "lowest_mixture_of_other_formulas": [{"formula": "Y3Pd2Al7", "space_group": "R-3m", "share_of_atoms": 0.391, "formation_energy_eV_per_atom": -0.747, "structure_is_from": "Alexandria"}, {"formula": "YAuAl", "space_group": "Pnma", "share_of_atoms": 0.375, "formation_energy_eV_per_atom": -0.885, "structure_is_from": "the Materials Project"}, {"formula": "Y4Pd9Al24", "space_group": "P-1", "share_of_atoms": 0.201, "formation_energy_eV_per_atom": -0.752, "structure_is_by_analogy": true}, {"formula": "YPd2Al3", "space_group": "P6/mmm", "share_of_atoms": 0.033, "formation_energy_eV_per_atom": -0.902, "structure_is_by_analogy": true}], "energy_above_that_mixture_meV_per_atom": 10}, "notes_on_the_results": {"notes": ["No lower state came from starting with parallel spins."]}, "run_times": {"relaxation_and_ground_state": ["The learned potential PET-MAD, first guess at the structure, which DFT may not use (8 atoms): 15 s on 4 vCPUs (AMD EPYC).", "Our DFT code, r²SCAN single point, 5 runs (8 atoms): from 12 s (72 k-points, spin-polarised) to 24 s (576 k-points) on 4 vCPUs (AMD EPYC), summing to 88 s.", "Our DFT code, r²SCAN relaxation (8 atoms, 240 k-points, 6 steps): 11 s on 16 vCPUs (AMD EPYC).", "Our DFT code, r²SCAN single point with band energies (8 atoms, 288 k-points, bands at 262 k-points): 11 s on 16 vCPUs (AMD EPYC).", "Our DFT code, r²SCAN single point with density of states (8 atoms, 144 k-points, 1,152-point k-mesh for the density of states): 8 s on 16 vCPUs (AMD EPYC).", "Our DFT code, r²SCAN+SOC single point with density of states (8 atoms, 144 k-points, 1,152-point k-mesh for the density of states): 25 s on 16 vCPUs (AMD EPYC).", "Together these used 22 vCPU-minutes."]}}